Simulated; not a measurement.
{"formula": "Cs3(B12H12)At", "space_group": "R-3m", "property": "effective masses", "method": {"name": "r²SCAN without spin–orbit coupling or phonons, as the bare bands' conductivity masses, averaged over each edge's carriers at 300 K", "program": "The DFT code and BoltzTraP2 26.3.1", "known_error": "Without spin–orbit coupling, masses in compounds of Tl, Pb, Bi, Po or At can be far off, and in our tests on two lead chalcogenides were about four times the measured ones or more."}, "notes": ["A carrier's mass is the harmonic mean over directions.", "The distance to the next band is the least at one k-point, among the states within 0.1 eV of the edge.", "Spin–orbit coupling on its heavy atoms can change the masses markedly.", "The remaining notes are on the crystal's structure and ground state.", "Nearly all the compounds of At from which the hull is built are copies of like elements' compounds, so a missing competing phase is likelier than usual.", "Spin–orbit coupling, left out unless a result names it, is strong in At. In our r²SCAN tests it raised four astatides' formation energies by 0.2 eV per At atom, lowered KAtF₄'s by as much, and narrowed the astatides' gaps by up to 0.9 eV.", "The gap in r²SCAN is typically 20 to 30% too narrow, by our tests.", "With spin–orbit coupling a gap in r²SCAN is usually too narrow, so it needn't be nearer the real one than the gap without."], "values": {"electron_mass_mₑ": 0.4, "electron_masses_by_direction_mₑ": {"in the ab plane": 0.37, "along c": 0.48}, "electron_density_of_states_mass_mₑ": 0.39, "effective_density_of_conduction_states_at_300_K_per_cm3": 6.2e+18, "conduction_bottom_at": "Γ", "distance_to_the_next_conduction_band_eV": 0.55, "hole_mass_mₑ": 1.6, "hole_masses_by_direction_mₑ": {"in the ab plane": 1.6, "along c": 1.8}, "hole_density_of_states_mass_mₑ": 8.2, "effective_density_of_valence_states_at_300_K_per_cm3": 5.9e+20, "valence_top_at": "Γ", "distance_to_the_next_valence_band_eV": 0.0}, "structure": {"cell": {"a": 10.863, "c": 11.992}, "sites": [["Cs", "9d", 0.5, 0, 0.5], ["B", "18h", 0.0545, 0.9455, 0.3879], ["B", "18h", 0.0883, 0.9117, 0.5265], ["H", "18h", 0.0935, 0.9065, 0.3087], ["H", "18h", 0.151, 0.849, 0.5459], ["At", "3a", 0, 0, 0]], "relaxed_in": "r²SCAN", "starting_structure": "a guess, made by putting other elements into another crystal's structure, with its cell estimated from like compounds, by learned potentials and a fit to DFT's volumes"}, "ground_state": {"method": "r²SCAN", "program": "dft", "energy_above_hull_meV_per_atom": 4, "magnetic_order": "none"}, "run_times": {"this_property": ["r²SCAN single point with band energies, 6 runs (28 atoms, 3×3×3 k-mesh): from 7 s (bands at 23 k-points) to 46 s (bands at 320 k-points) on 16 vCPUs, summing to 3.0 min.", "BoltzTraP2, band interpolation and Boltzmann transport (28 atoms, 4 bands, 644 irreducible k-points): 8 s on 4 vCPUs (Intel Xeon).", "Together these used 49 vCPU-minutes."]}}